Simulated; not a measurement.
{"formula": "Sr2CoInO5", "space_group": "Cmc2_1", "property": "effective masses", "method": {"name": "r²SCAN+U without spin–orbit coupling or phonons, as the bare bands' conductivity masses, averaged over each edge's carriers at 300 K", "program": "The DFT code and BoltzTraP2 26.3.1"}, "notes": ["A carrier's mass is the harmonic mean over directions.", "The distance to the next band is the least at one k-point, among the states within 0.1 eV of the edge.", "The masses are averaged over magnetic domains.", "Spin–orbit coupling on its heavy atoms can change the masses markedly.", "The moments are held in their order, which a real crystal may have lost at 300 K. Another order, even of nearly the same energy, can halve or double a heavy mass.", "Values are capped at 50 mₑ. A heavier mass is only rough, and the interpolation's noise can make it far too light.", "These masses can depend strongly on the U, and with the same U two codes differed by a quarter in one of our tests. Real carriers in such a crystal may hop as small polarons, which are left out.", "The remaining notes are on the crystal's structure and ground state.", "In our tests on oxides, the gap in r²SCAN with a U missed measured ones by 0.5 eV on average, and was about as often too wide as too narrow.", "r²SCAN+U can choose the wrong magnetic order, or give one to a crystal that really has none."], "caution": "Some of these results are doubtful; see the notes after them.", "values": {"electron_mass_mₑ": "over 50", "electron_masses_by_direction_mₑ": {"along c": 38, "along a": 43, "along b": "over 50"}, "electron_density_of_states_mass_mₑ": 19, "effective_density_of_conduction_states_at_300_K_per_cm3": 2.1e+21, "distance_to_the_next_conduction_band_of_its_spin_eV": 0.0, "hole_mass_mₑ": 6.3, "hole_masses_by_direction_mₑ": {"along b": 2.6, "along a": 22, "along c": 26}, "hole_density_of_states_mass_mₑ": 9.3, "effective_density_of_valence_states_at_300_K_per_cm3": 7.1e+20, "distance_to_the_next_valence_band_of_its_spin_eV": 0.0}, "structure": {"cell": {"a": 3.363, "b": 13.757, "c": 10.562}, "sites": [["Sr", "4a", 0, 0.1057, 0], ["Sr", "4a", 0, 0.1447, 0.3711], ["Co", "4a", 0, 0.4731, 0.2341], ["In", "4a", 0, 0.2089, 0.6618], ["O", "4a", 0, 0.0463, 0.6494], ["O", "4a", 0, 0.2841, 0.0259], ["O", "4a", 0, 0.3237, 0.2928], ["O", "4a", 0, 0.3672, 0.6822], ["O", "4a", 0, 0.492, 0.8958]], "relaxed_in": "r²SCAN+U (U = 2.3 eV on Co)", "starting_structure": "a calculated one from the Alexandria database"}, "ground_state": {"method": "r²SCAN+U", "program": "dft", "energy_above_hull_meV_per_atom": 63, "magnetic_order": "antiferromagnetic"}, "notes_on_the_results": {"notes": ["Electrons: 37.6 mₑ along c, 42.9 along a and 120 along b, with a harmonic mean of 52. Their density-of-states mass, with all bands and valleys, is 19.2 mₑ. At the edge's own wavevector, the next band of its spin lies 0.06 eV higher. Among the states within 0.1 eV of the edge, that vertical distance falls to zero.", "The magnetic cell is twice as large as the crystal's primitive cell. That folds the bands, so the next band can be the same one, brought from another wavevector."], "on_the_method": {"known_error": "We have no test on magnets or on bands as narrow as its electrons' and holes', whose masses depend strongly on the functional and the U, and whose real carriers often hop as small polarons."}}, "run_times": {"this_property": ["r²SCAN+U single point with band energies, 7 runs (36 atoms, 90 k-points, spin-polarised): from 46 s (bands at 1 k-point) to 4.8 min (bands at 246 k-points) on 16 vCPUs (AMD EPYC), summing to 24 min.", "BoltzTraP2, band interpolation and Boltzmann transport (36 atoms, 32 bands, 246 irreducible k-points): 8 s on 4 vCPUs (AMD EPYC).", "Together these used 6.3 vCPU-hours."]}}